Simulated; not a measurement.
{"formula": "Zr2SiP3", "space_group": "P-4m2", "property": "optical response and colour of a metal", "method": {"name": "r²SCAN", "program": "dft", "known_error": "In our tests on 21 metals, its reflectance near 633 nm missed the measured one by 4 percentage points in the median, but by 19 to 28 in copper, TiN and AuAl₂, and in an earlier test by 38 in VN."}, "notes": ["The spectrum is that of independent particles, without local fields or spin–orbit coupling. The free electrons' damping isn't calculated, but taken as 0.1 eV. The transitions between bands are smeared by 0.1 eV, and their lifetimes, which would smooth peaks and dips, are left out.", "A reflectance is a flat surface's at normal incidence, and the colour is that of its mirror reflection in daylight. They and ε are means over polarisations. The film is free-standing and has that mean ε, and the sunlight is AM1.5G. The sphere is far smaller than the wavelength, and a value for a range is a mean over photon energy. The dip is the lowest clear local minimum from 390 to 750 nm, and its place is only rough.", "The lowest plasmon is taken as the first energy at which ε₁ rises through zero with an ε₂ under 2, or under 5 if that zero is sharp. The strongest peak of energy loss can lie far higher. Over 8 eV ε₁ often grazes zero, so the plasmon can be many eV wide, and another zero could have counted. Its energy hasn't been tested against measurement."], "structure": {"cell": {"a": 3.536, "c": 8.102}, "sites": [["Zr", "2g", 0, 0.5, 0.2694], ["Si", "1a", 0, 0, 0], ["P", "1b", 0.5, 0.5, 0], ["P", "2g", 0, 0.5, 0.6129]], "relaxed_in": "r²SCAN", "starting_structure": "a guess, made by putting other elements into a structure that a learned potential had relaxed, and scaling its cell"}, "values": {"unscreened_plasma_energy_of_free_electrons_eV": 4.11, "least_unscreened_plasma_energy_over_polarisations_eV": 1.83, "polarisation_of_plasmon_and_onset": "across c", "lowest_plasmon_eV": 19.23, "interband_onset_eV": null, "reflectance_percent": {"450 nm": 48, "550 nm": 46, "633 nm": 46, "650 nm": 46}, "permittivity_at_633_nm": {"ε1": 11, "ε2": 17}, "dip_in_reflectance": {"wavelength_nm": 720, "reflectance_percent": 44}, "interband_ε2": {"0.5 eV": 24, "0.75 eV": 19, "1 eV": 22, "1.25 eV": 18, "1.5 eV": 15, "2 eV": 17, "3 eV": 18, "5 eV": 14}, "colour_CIELAB": {"L*": 74, "a*": 0, "b*": -2, "C*": 2}, "sunlight_absorbed_by_an_opaque_piece_percent": 49, "daylight_through_a_10_nm_film_percent": 25, "width_of_hyperbolic_range_eV": 0.0, "absorption_of_a_small_sphere_in_water_um2_per_um3": {"400 to 700 nm": 9.9, "700 to 1350 nm": 5.4}, "mean_interband_ε2_from_800_to_2500_nm": 19}, "ground_state": {"method": "r²SCAN", "program": "dft", "energy_above_hull_meV_per_atom": 105, "magnetic_order": "none"}, "notes_on_the_results": {"notes": ["The free electrons' plasma energy is 4.11 eV (4.9 across c and 1.8 along c). The plasmon is given for light polarised across c, where the crystal conducts best. That polarisation's ε₁ first rises through zero at 1.52 eV, but with an ε₂ of 17 that is too damped to count as a plasmon. The lowest zero that is sharp, or has little loss, is the plasmon at 19.23 eV.", "Up to 8 eV, the mean ε₂ of the transitions between bands has a local peak of 19 at 3.3 eV. For light polarised across c, the ε₂ of the transitions between bands is already over 1 at 0.3 eV, the lowest energy that is looked at, so no onset is given. A clear window, in which it stays under 1 just above the plasmon, is looked for only where the plasmon lies under 5 eV.", "The absorption of a small sphere of it in water has no strong, clear peak between 0.5 and 5 eV, but rises to 35 μm² per μm³ by 5 eV. The sphere's plasmon needs ε₁ near −3.5 and a small ε₂.", "From 0.44 eV to 1.52 eV, ε₁ is negative for one polarisation and positive for another, and that is the widest of several such stretches. But to count as hyperbolic it has to be larger in size than ε₂ in both, and no such range is 0.05 eV wide. Within that stretch it comes nearest at 0.69 eV, where ε is −26 + 27i across c and 12 + 13i along c."]}, "run_times": {"this_property": ["r²SCAN single point with independent-particle optics (6 atoms, 576 k-points, 63 bands, k·p interpolation between the k-points): 40 s on 4 vCPUs (AMD EPYC)."]}}